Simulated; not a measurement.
{"property": "formation energy and charge levels of a defect in a 2D semiconductor or insulator", "host": "monolayer GaSe (GaSe type)", "formula": "GaSe", "defect": "the atoms of SH on a site of Se", "symbol": "SH_Se", "series": ["Groups on a site of Se, in monolayer GaSe, with what is put in changing", "Monolayers with SH on the site of an anion, with the host changing"], "method": "Plane-wave PAW DFT in our DFT code, on a free-standing monolayer that repeats only in its plane, with no symmetry and no vibrations. r²SCAN+rVV10 made 88 rough relaxations in a cell of 48 sites at one k-point, from different sites, remade bonds, random moves and net spins, and from the lowest neutral shapes among 120 relaxations in a learned potential. The search had no starts from the learned potential PET-MAD. In 3,051 other cases its starts gave a neutral form over 0.1 eV (4% of a typical gap) below the other first starts' in 1.0%, and such a form of another defect in 2.4%. That test covered only neutral states. r²SCAN+rVV10 relaxed the lowest few at each charge in the main cell of 144 sites at Γ, and HSE06, which has no dispersion here, relaxed the lowest few of those, and each charge's shape at the next. r²SCAN+rVV10 also tried HSE06's lowest. rev-vdW-DF2 relaxed only r²SCAN+rVV10's lowest, or failing that HSE06's. Each of these three functionals has its own lattice, which is held. Forces were brought under 0.025 eV/Å. The charges from −2 to +2 were tried. The screened hybrid is a single point on HSE06's structure. It is r²SCAN with a share of exact exchange that follows the sheet's calculated screening, from 13% at short range to 100% at long range. Spin–orbit coupling is only in the values that name it, which are single points with any moment along the normal. Each listed charge's lowest state in the main cell was tested by our DFT code's search for lower electronic states. A charged cell is corrected to a lone defect by our own form of the dielectric-slab correction (after Komsa and others, Phys. Rev. X 4, 031044), with r²SCAN+rVV10's static polarisabilities and the far atoms' potentials.", "lab_check_and_known_error": "This kind missed its lab check for levels, sites and ionisation energies, and passed it for the type of doping. The levels were measured by tunnelling in Mo and W dichalcogenides on substrates, while these sheets are free, and are themselves uncertain by 0.1 to 0.35 eV. With spin–orbit shifts added, HSE06's one-electron levels missed 21 measured depths by 0.30 eV on average (14% of the gap, against a mark of 10%), mostly by being shallower, and ordered 87% of clearly different pairs rightly. Its charge transition levels missed 12 by 0.29 eV (15%), the screened hybrid's by 0.27 (14%), and both ordered only 55% rightly. HSE06 had the measured type of doping in 24 of 26 cases, and the site, shape or spin in 10 of 14, some of them measured on thicker crystals, and two hosts' ionisation energies missed by 3% on average. Before doubtful measurements were set aside those were 25 of 29, 10 of 15 and, for three hosts, 6%. No formation energy was checked against a measurement. In r²SCAN+rVV10, and mostly in Mo and W dichalcogenides, a cell about twice as large moved formation energies and levels by 0.02 eV on average (under 1% of the mean energy or gap), though a shallow carrier's can move by 0.2. In that functional VASP repeated 49 formation energies to 0.02 eV on average (0.7% of their mean size), and 99 levels to under 0.01 eV (0.3% of the gap). In 59 cases from across this kind, a search with three times the starts found an HSE06 state that was over 0.1 eV lower (4% of a typical gap) at 10 of 195 charges, by up to 0.85 eV, though at none in a Mo or W dichalcogenide.", "definitions": "A defect counts as named while its guests stay near their sites and no other atom leaves its own by most of a bond. Other defects of the same atoms, such as swaps, weren't searched in full. Charge transition levels are thermodynamic, between the lowest shapes and spins found at each charge, and include the weakly screened energy of charging a sheet in vacuum. Of the band gaps, only the screened hybrid's and G₀W₀'s have that energy too, so a level just beyond another method's edge (a negative depth) can be inside a free sheet's gap. The screened hybrid's depths can be a few tenths of an eV too large, as its gap is mostly wider than G₀W₀'s and lacks spin–orbit coupling. A substrate or a dielectric would narrow the gap, and make donors and acceptors shallower. A carrier spreads over the cell if its mean weight on the outer half of the atoms is over 60% of that on all. A charge that is only such a carrier isn't counted, and a method that doesn't hold a charge has no value for its levels. A defect that is positive at mid-gap acts as a donor, and one that is negative as an acceptor, while a neutral one may still be a deep trap. There two charges are given where a level lies within 0.1 eV, and a neutral defect's spread carrier counts as given up. The screening length is 2π times the in-plane polarisability. One-electron levels are Kohn–Sham eigenvalues above that method's valence band, aligned by the far atoms with no charge correction. They're among the ten bands on either side of the last filled one, less those that spread over the cell. Without spin or spin–orbit coupling each holds two electrons. HSE06's solid reservoirs have r²SCAN+rVV10's cells, which are scaled to its own minimum unless they hold layers, chains or molecules. In a limit that is rich in one of the host's elements, the monolayer sets the other's, and no further compound is considered. A method in which the monolayer is unstable against its elements has no such limits. Heights count from the bent sheet, and nearest atoms are in Å from the defect's middle, with z along the normal. Moments are Hirshfeld's. A small v is a vacancy.", "notes": ["At the charge +2, r²SCAN+rVV10 didn't hold a further hole at the defect.", "At the charge -2, r²SCAN+rVV10 didn't hold a further electron at the defect."], "host_values": {"lattice_constants_Å": {"HSE06": [3.776], "r²SCAN+rVV10": [3.751], "rev-vdW-DF2": [3.793]}, "bonds_in_HSE06_Å": {"Ga–Ga": [2.46], "Ga–Se": [2.47]}, "band_gap_eV": {"HSE06": 2.85, "screened hybrid": 3.74, "r²SCAN+rVV10": 2.59, "rev-vdW-DF2": 1.86, "r²SCAN+rVV10 with spin–orbit coupling": 2.57, "G₀W₀ from r²SCAN, on HSE06's structure": 3.68}, "valence_band_from_the_vacuum_eV": {"HSE06": -6.31, "screened hybrid": -6.79, "r²SCAN+rVV10": -6.08, "rev-vdW-DF2": -6.02, "r²SCAN+rVV10 with spin–orbit coupling": -6.06}, "static_screening_length_in_r²SCAN+rVV10_Å": 37.5, "carriers_trapped_by_the_perfect_sheet": {"about": "In the same cells and methods, the sheet with no defect was searched for a pair of holes or of electrons that traps itself, from joined atoms and broken bonds, and in HSE06 for a single carrier, from a few distortions. A positive depth means that they are lower trapped than in the band, and a negative one that the state is metastable. No barrier to trapping was calculated, and none of this was checked against a measurement.", "states": [{"carriers": "two electrons", "structure_in_HSE06": "One Ga lies 0.44 Å inwards and 0.91 Å sideways from a site of Ga, with 2 Ga at 2.42 and 2.65 Å and 2 Se at 2.49 Å. From it, that site's other neighbours are 1 Se at 3.48 Å. One Ga lies 0.45 Å inwards and 0.92 Å sideways from a site of Ga, with 2 Ga at 2.42 and 2.65 Å and 2 Se at 2.48 and 2.50 Å. From it, that site's other neighbours are 1 Se at 3.50 Å. Those two sites are 4.51 Å apart.", "transition": "(0/-2)", "below_the_conduction_band_eV": {"HSE06": -0.55, "screened hybrid": -0.11, "r²SCAN+rVV10": -0.57}}, {"carriers": "a hole", "structure_in_HSE06": "No bond is made or broken. The largest moment is 0.08 μB, on Se.", "transition": "(+1/0)", "above_the_valence_band_eV": {"HSE06": -0.27, "screened hybrid": 0.17}}, {"carriers": "two holes", "structure_in_HSE06": "Of the host's atoms, these have drawn apart: Ga–Ga from 2.46 to 4.26 Å.", "transition": "(+2/0)", "above_the_valence_band_eV": {"HSE06": -0.57, "screened hybrid": -0.21, "r²SCAN+rVV10": -0.91}}]}, "formation_energy_eV_per_formula_unit": {"HSE06": -1.42, "r²SCAN+rVV10": -1.26, "rev-vdW-DF2": -1.06}}, "formation_energy_when_neutral_eV": {"from α-S, H₂ gas and solid Se (P3_121)": {"HSE06": 1.55, "r²SCAN+rVV10": 1.36, "rev-vdW-DF2": 1.34}, "on the two limits": "They are lower bounds, since a guest's own compounds with the host's elements may form first, which can raise them by several eV.", "Ga-rich, with S from α-S and H from H₂ gas": {"HSE06": 0.13, "r²SCAN+rVV10": 0.1, "rev-vdW-DF2": 0.28}, "Se-rich, with S from α-S and H from H₂ gas": {"HSE06": 1.55, "r²SCAN+rVV10": 1.36, "rev-vdW-DF2": 1.34}}, "charge_with_the_Fermi_level_at_mid_gap": {"HSE06": "+1", "screened hybrid": "+1", "r²SCAN+rVV10": "+1 or -1", "rev-vdW-DF2": "+1"}, "charges_stable_within_the_gap": {"HSE06": [1, -1], "screened hybrid": [1, -1]}, "charge_transition_levels": [{"transition": "(+1/0)", "from_the_vacuum_eV": {"HSE06": -4.39, "screened hybrid": -4.5, "r²SCAN+rVV10": -4.54, "rev-vdW-DF2": -4.63, "r²SCAN+rVV10 with spin–orbit coupling": -4.54}, "above_the_valence_band_eV": {"HSE06": 1.92, "screened hybrid": 2.29, "r²SCAN+rVV10": 1.54, "rev-vdW-DF2": 1.39, "r²SCAN+rVV10 with spin–orbit coupling": 1.52}, "below_the_conduction_band_eV": {"HSE06": 0.92, "screened hybrid": 1.44, "r²SCAN+rVV10": 1.05, "rev-vdW-DF2": 0.48, "r²SCAN+rVV10 with spin–orbit coupling": 1.05}, "notes_on_the_results": {"caution": ["In HSE06 the charge 0 is never the lowest (negative U)."]}}, {"transition": "(0/-1)", "from_the_vacuum_eV": {"HSE06": -4.99, "screened hybrid": -5.02, "r²SCAN+rVV10": -4.94, "rev-vdW-DF2": -5.06, "r²SCAN+rVV10 with spin–orbit coupling": -4.94}, "above_the_valence_band_eV": {"HSE06": 1.33, "screened hybrid": 1.77, "r²SCAN+rVV10": 1.14, "rev-vdW-DF2": 0.96, "r²SCAN+rVV10 with spin–orbit coupling": 1.12}, "below_the_conduction_band_eV": {"HSE06": 1.52, "screened hybrid": 1.97, "r²SCAN+rVV10": 1.45, "rev-vdW-DF2": 0.91, "r²SCAN+rVV10 with spin–orbit coupling": 1.45}, "notes_on_the_results": {"caution": ["In HSE06 the charge 0 is never the lowest (negative U)."]}}, {"transition": "(+1/-1)", "from_the_vacuum_eV": {"HSE06": -4.69, "screened hybrid": -4.76, "r²SCAN+rVV10": -4.74, "rev-vdW-DF2": -4.85, "r²SCAN+rVV10 with spin–orbit coupling": -4.74}, "above_the_valence_band_eV": {"HSE06": 1.62, "screened hybrid": 2.03, "r²SCAN+rVV10": 1.34, "rev-vdW-DF2": 1.17, "r²SCAN+rVV10 with spin–orbit coupling": 1.32}, "below_the_conduction_band_eV": {"HSE06": 1.22, "screened hybrid": 1.71, "r²SCAN+rVV10": 1.25, "rev-vdW-DF2": 0.69, "r²SCAN+rVV10 with spin–orbit coupling": 1.25}}], "agreement_of_the_methods": "HSE06, r²SCAN+rVV10 and rev-vdW-DF2 agree on the sign of the formation energy from the elements, and span 0.21 eV, or 14% of the largest. HSE06, screened hybrid, r²SCAN+rVV10 and rev-vdW-DF2 agree on its charge at mid-gap, though a level lies close to there. From the vacuum, the 4 functionals' (+1/0) levels span 0.24 eV, or 8% of HSE06's gap. From the vacuum, the 4 functionals' (0/-1) levels span 0.12 eV, or 4% of HSE06's gap. From the vacuum, the 4 functionals' (+1/-1) levels span 0.16 eV, or 6% of HSE06's gap.", "states": [{"charge": 1, "method": "HSE06", "net_spin_μB": 0, "structure": "One S lies 0.13 Å inwards and 0.07 Å sideways from a site of Se, with 3 Ga at 2.27 and 2.38 (×2) Å. One H lies in the sheet's middle plane, in line with a site of Ga along the normal, with 2 Ga at 1.69 Å. Of the host's atoms, these have drawn apart: Ga–Ga from 2.46 to 3.39 Å.", "Bader_charges_e": ["S -0.92", "H -0.46"], "one_electron_levels_in_the_gap_eV": {"HSE06": ["2.58: empty, 48% on Se, 38% on Ga, 9% on H, 5% on S"], "r²SCAN+rVV10 with spin–orbit coupling": ["2.13 (×2): empty", "2.47 (×2): empty"]}, "charge_correction_eV": 0.73, "nearest_atoms": ["S 0.00 1.13 2.22", "H 0.00 -1.13 -0.05", "Ga 0.00 -1.07 1.64", "Ga 0.00 -1.12 -1.75", "Ga -1.89 2.15 1.18", "Ga 1.89 2.15 1.19", "Se 1.97 -2.26 -2.47", "Se -1.97 -2.26 -2.47", "Se 1.94 -2.22 2.41", "Se -1.95 -2.22 2.40", "Se 0.00 1.15 -2.49", "Se -1.88 4.31 2.35", "Se 1.87 4.31 2.36", "Se 3.75 1.07 2.36", "Se -3.76 1.07 2.36"], "next_states_found": [{"higher_by_eV": {"HSE06": 0.15}, "net_spin_μB": 0, "structure": "One S lies 0.43 Å inwards from a site of Se, with 1 H at 1.35 Å and 3 Ga at 2.50 Å. One H lies 0.92 Å outwards from a site of Se, with 1 S at 1.35 Å."}]}, {"charge": 0, "method": "HSE06", "net_spin_μB": 1, "structure": "One S lies 0.11 Å inwards and 0.05 Å sideways from a site of Se, with 3 Ga at 2.33 and 2.35 (×2) Å. One H lies in the sheet's middle plane, leaning from its nearest atom, with 1 Ga at 1.82 Å.", "largest_moments_μB": ["Ga 0.18", "H 0.17", "Ga 0.15", "Se 0.14", "Se 0.13"], "Bader_charges_e": ["S -0.92", "H -0.39"], "one_electron_levels_in_the_gap_eV": {"HSE06": ["0.63: up, filled, 43% on Se, 40% on Ga, 16% on H", "1.79: down, empty, 42% on Ga, 37% on Se, 20% on H"], "r²SCAN+rVV10 with spin–orbit coupling": ["0.53: filled", "1.31: empty"]}, "nearest_atoms": ["S 0.70 0.71 2.24", "H -0.70 -0.71 0.02", "Ga 0.51 -1.37 1.22", "Ga 0.64 -1.48 -1.35", "Ga -1.16 1.73 1.22", "Ga 2.54 1.74 1.20", "Ga -3.08 -1.52 1.24", "Ga -3.07 -1.51 -1.22", "Ga -1.19 1.74 -1.24", "Se -1.22 -2.61 2.42", "Se -1.23 -2.63 -2.42", "Se 0.70 0.70 -2.44", "Se -3.06 0.67 2.38", "Se -3.09 0.66 -2.38", "Se 2.50 -2.55 2.27", "Se 2.56 3.92 2.36", "Se -1.19 3.92 2.37", "Se 4.43 0.67 2.36"], "next_states_found": [{"higher_by_eV": {"HSE06": 0.02}, "net_spin_μB": 1, "structure": "One S lies 0.17 Å inwards from a site of Se, with 3 Ga at 2.35 Å. One H lies in the sheet's middle plane, leaning from its nearest atom, with 1 Ga at 1.85 Å."}, {"higher_by_eV": {"HSE06": 0.03}, "net_spin_μB": 1, "structure": "One S lies 0.14 Å sideways from a site of Se, with 3 Ga at 2.35 Å. One H lies in the sheet's middle plane, in line with a site of Ga along the normal, with 2 Ga at 1.72 Å. Of the host's atoms, these have drawn apart: Ga–Ga from 2.46 to 3.45 Å."}]}, {"charge": -1, "method": "HSE06", "net_spin_μB": 0, "structure": "One S lies 0.11 Å inwards and 0.05 Å sideways from a site of Se, with 3 Ga at 2.33 (×2) and 2.35 Å. One H lies 0.31 Å from the sheet's middle plane, leaning from its nearest atom, with 1 Ga at 1.72 Å. Around a taken site of Se, Ga–Ga has closed from 3.78 to 3.23 Å. Of the host's atoms, these have drawn apart: Ga–Se from 2.47 to 3.03 Å.", "Bader_charges_e": ["S -0.93", "H -0.50"], "one_electron_levels_in_the_gap_eV": {"HSE06": ["0.04: filled, 63% on Se, 36% on Ga", "0.08: filled, 64% on Se, 36% on Ga", "0.57: filled, 52% on Se, 37% on Ga, 11% on H"], "r²SCAN+rVV10 with spin–orbit coupling": ["0.03 (×2): filled", "0.07 (×2): filled", "0.59 (×2): filled"]}, "charge_correction_eV": 0.73, "nearest_atoms": ["S 0.93 0.57 2.24", "H -0.93 -0.57 0.30", "Ga 0.45 -1.34 0.97", "Ga -0.93 1.57 1.22", "Ga 2.76 1.58 1.20", "Ga -2.84 -1.66 1.27", "Ga -2.82 -1.66 -1.18", "Ga -0.94 1.60 -1.22", "Ga 1.02 -1.70 -1.34", "Se -0.97 -2.75 2.41", "Se -2.84 0.53 2.41", "Se -2.85 0.51 -2.34", "Se -0.97 -2.76 -2.40", "Se 0.92 0.53 -2.45", "Se 2.80 3.77 2.35", "Se 2.76 -2.71 2.37", "Se 4.66 0.51 2.34", "Se -0.96 3.80 2.42"], "next_states_found": [{"higher_by_eV": {"HSE06": 0.02}, "net_spin_μB": 0, "structure": "One S lies 0.19 Å inwards from a site of Se, with 3 Ga at 2.34 and 2.36 (×2) Å. One H lies 0.31 Å from the sheet's middle plane, leaning from its nearest atom, with 1 Ga at 1.72 Å. Of the host's atoms, these have drawn apart: Ga–Se from 2.47 to 3.05 Å."}]}], "lowest_neutral_shapes_of_the_search": [{"method": "r²SCAN+rVV10, roughly, in the small cell", "above_the_lowest_eV": 0.0, "net_spin_μB": 1, "structure": "One S lies 0.10 Å inwards and 0.05 Å sideways from a site of Se, with 3 Ga at 2.33 (×2) and 2.35 Å. One H lies 0.07 Å from the sheet's middle plane, leaning from its nearest atom, with 1 Ga at 1.79 Å."}, {"method": "r²SCAN+rVV10, roughly, in the small cell", "above_the_lowest_eV": 0.02, "net_spin_μB": 1, "structure": "One S lies 0.17 Å inwards from a site of Se, with 3 Ga at 2.35 Å. One H lies 0.06 Å from the sheet's middle plane, leaning from its nearest atom, with 1 Ga at 1.85 Å."}, {"method": "r²SCAN+rVV10, roughly, in the small cell", "above_the_lowest_eV": 0.18, "net_spin_μB": 1, "structure": "One S lies 0.05 Å outwards and 0.12 Å sideways from a site of Se, with 3 Ga at 2.34 (×2) and 2.36 Å. One H lies in the sheet's middle plane, in line with a site of Ga along the normal, with 2 Ga at 1.71 Å. Of the host's atoms, these have drawn apart: Ga–Ga from 2.43 to 3.43 Å."}, {"method": "r²SCAN+rVV10, roughly, in the small cell", "above_the_lowest_eV": 0.3, "net_spin_μB": 1, "structure": "One S lies 0.16 Å outwards and 0.29 Å sideways from a site of Se, with 1 H at 1.38 Å and 2 Ga at 2.38 Å. From it, that site's other neighbours are 1 Ga at 2.88 Å. One H lies 1.04 Å outwards and 1.35 Å sideways from a site of Se, with 1 S at 1.38 Å."}], "run_times": ["r²SCAN+rVV10 single point in our DFT code (48 atoms): 17 s on 4 vCPUs (AMD EPYC).", "r²SCAN+rVV10 rough relaxations of the search, up to eight in turn, in our DFT code, 16 runs (49 atoms): 130 to 2,692 s each on 4 vCPUs (AMD EPYC 9755).", "relaxations with a learned potential, and not DFT (49 atoms): 6 s on one shared H100.", "r²SCAN+rVV10 single point in our DFT code, 5 runs (144 to 145 atoms): 81 to 355 s each on 16 vCPUs (AMD EPYC, AMD EPYC 9755, Intel Xeon 6975P-C).", "r²SCAN+rVV10 relaxation in our DFT code, 12 runs (145 atoms): 222 to 818 s each on 16 vCPUs (AMD EPYC 9755, Intel Xeon 6975P-C).", "HSE06 single point in our DFT code (144 atoms): 18 s on one H200.", "HSE06 relaxation in our DFT code, 10 runs (145 atoms): 19 to 39 s each on one H100.", "HSE06 search for a lower electronic state in our DFT code, 5 runs (145 atoms): 61 to 89 s each on one H100.", "r²SCAN+rVV10 search for a lower electronic state in our DFT code, in which at least one calculation stopped for want of memory, 3 runs (145 atoms): 374 to 437 s each on 16 vCPUs (AMD EPYC 9755).", "r²SCAN+rVV10 search for a lower electronic state in our DFT code, 3 runs (145 atoms): 17 to 21 s each on one H100.", "screened hybrid single point in our DFT code (144 atoms): 58 s on one H200.", "screened hybrid single point with a search for a lower electronic state in our DFT code, 3 runs (145 atoms): 82 to 173 s each on one H100.", "rev-vdW-DF2 single point in our DFT code (144 atoms): 75 s on 16 vCPUs (AMD EPYC).", "rev-vdW-DF2 relaxation with a search for a lower electronic state in our DFT code, 3 runs (145 atoms): 175 to 898 s each on 16 vCPUs (AMD EPYC 9755, Intel Xeon 6975P-C).", "r²SCAN+rVV10 spin–orbit single point in our DFT code (144 atoms): 21 s on one H200.", "r²SCAN+rVV10 spin–orbit single point with a search for a lower electronic state in our DFT code, 3 runs (145 atoms): 20 to 57 s each on one H100.", "r²SCAN+rVV10 search for a lower electronic state in our DFT code, 2 runs (145 atoms): 948 to 1,031 s each on 16 vCPUs (AMD EPYC 9755)."]}